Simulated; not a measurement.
{"material": "amorphous Ni₅₅Co₃₄Ta₁₁", "nominal_atomic_percent": {"Co": 34.0, "Ni": 55.0, "Ta": 11.0}, "how_its_cells_were_made": "The learned potential PET-OMat-S 1.0 cooled 4 melts of about 99 atoms (starting temperature 1800 to 2100 K) at 16 to 45 K/ps, with its pressure corrected to DFT's, to 45% of their starting temperature, and then to 300 K in a few ps. VASP, in r²SCAN at one k-point, with collinear spin from a ferromagnetic start, then relaxed each glass's atoms and volume at 0 K. So fast a quench leaves more disorder than a real glass has, and the composition may really crystallise or unmix.", "cell": "Number 2 of 3. One cell's values scatter about the glass's.", "atoms_in_the_cell": {"Co": 35, "Ni": 56, "Ta": 11}, "structure": {"method": "A learned potential's quench, relaxed in r²SCAN by VASP.", "cubic_cell_side_angstrom": 10.553, "positions_angstrom": {"Co": [[5.72, 1.6, 0.04], [3.83, 4.58, 3.25], [1.08, 10.23, 5.75], [5.48, 7.54, 1.0], [3.1, 6.27, 4.59], [8.72, 6.01, 4.36], [4.53, 5.48, 7.57], [4.61, 3.52, 9.66], [6.93, 4.82, 3.58], [1.63, 5.86, 2.77], [3.31, 7.6, 7.9], [3.85, 9.75, 8.89], [0.49, 1.26, 0.57], [3.97, 8.65, 4.13], [8.32, 4.93, 1.67], [8.45, 2.96, 3.58], [2.05, 8.08, 5.89], [1.08, 7.89, 1.25], [6.81, 2.38, 8.51], [4.51, 7.41, 5.96], [0.39, 2.19, 3.32], [7.72, 8.7, 8.01], [6.28, 10.41, 9.1], [4.46, 1.48, 8.49], [10.08, 7.15, 2.73], [5.94, 9.06, 2.96], [8.88, 3.37, 7.77], [3.34, 0.84, 0.01], [0.05, 2.81, 9.34], [1.74, 8.14, 3.6], [6.86, 4.79, 8.29], [5.41, 3.36, 7.01], [2.25, 1.26, 2.0], [8.66, 7.41, 6.23], [5.09, 9.72, 0.42]], "Ni": [[7.55, 4.42, 5.93], [4.91, 5.85, 9.84], [6.73, 2.62, 1.99], [0.24, 5.17, 8.58], [9.77, 9.6, 6.97], [2.68, 0.09, 4.11], [5.35, 6.67, 3.35], [10.26, 0.27, 9.09], [7.88, 2.01, 5.86], [5.45, 5.34, 5.32], [1.52, 1.91, 5.45], [0.53, 6.42, 4.84], [6.85, 7.63, 4.79], [6.55, 6.81, 7.09], [1.52, 9.77, 10.39], [9.63, 0.63, 4.72], [2.25, 3.07, 10.26], [3.26, 2.4, 3.82], [3.57, 4.02, 5.63], [0.85, 3.44, 7.12], [8.19, 0.59, 7.9], [3.08, 3.38, 7.88], [7.19, 6.25, 10.34], [9.44, 6.98, 0.3], [1.5, 9.23, 8.02], [2.61, 5.36, 9.22], [10.14, 8.62, 4.8], [6.94, 3.73, 10.42], [5.58, 9.14, 7.01], [5.59, 7.98, 9.09], [9.9, 3.19, 5.32], [3.77, 1.68, 6.14], [7.14, 0.81, 3.65], [1.04, 7.24, 9.44], [10.19, 1.41, 6.96], [10.21, 4.63, 3.16], [3.43, 7.16, 2.23], [0.17, 7.36, 7.21], [5.11, 0.04, 4.87], [7.49, 8.66, 10.44], [9.75, 5.26, 6.46], [4.09, 2.9, 1.45], [9.86, 3.16, 1.27], [8.99, 4.54, 9.94], [9.73, 8.59, 9.15], [9.09, 1.03, 2.23], [8.71, 6.41, 8.41], [7.17, 10.52, 1.33], [3.03, 9.48, 1.87], [8.52, 9.36, 3.2], [9.57, 9.57, 0.77], [3.38, 9.92, 6.52], [3.19, 5.15, 0.93], [1.78, 3.58, 2.11], [1.48, 4.19, 4.59], [5.99, 0.95, 6.81]], "Ta": [[3.22, 7.7, 10.39], [1.97, 5.64, 6.81], [7.63, 7.31, 2.17], [0.49, 10.08, 2.71], [8.44, 1.56, 10.37], [7.58, 9.86, 5.6], [5.63, 4.95, 1.5], [1.93, 1.14, 8.16], [4.84, 0.74, 2.41], [5.74, 2.73, 4.55], [0.63, 5.23, 0.52]]}}, "density": {"method": "The volume that VASP's r²SCAN gave after the learned potential's quench.", "known_error": "Against 31 measured amorphous metals it was 3% high on average, and its root-mean-square error in a change was 9%.", "g_per_cm3": 10.4}}